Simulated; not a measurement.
{"formula": "CaPd2Zn9", "space_group": "P6/mmm", "property": "Bader charges", "method": {"name": "r²SCAN, with Bader's analysis of the density", "program": "our DFT code", "known_error": "In our tests on over 100 crystals, our DFT code's and VASP's mean charges of an element differed by 0.01 e in the median, and by about 0.3 e at most, in perchlorates, where our DFT code's match a calculation with all the electrons."}, "notes": ["Sites are numbered by element in the order of the structure's list, and are given only where an element's atoms differ by 0.05 e or more.", "A Bader charge is not an oxidation state: in a salt it's usually smaller, and in an alloy it also counts how the atoms share the space.", "Our own script averages the atoms' charges, and gives any maximum of the density on a bond between two like atoms of a non-metal or metalloid to those atoms.", "Electrons between the atoms, as in an electride, count as an atom's unless the density has a maximum there."], "structure": {"cell": {"a": 8.609, "c": 2.976}, "sites": [["Ca", "1a", 0, 0, 0], ["Pd", "2c", "1/3", "2/3", 0], ["Zn", "3f", 0.5, 0, 0], ["Zn", "6m", 0.1844, 0.3688, 0.5]], "relaxed_in": "r²SCAN", "starting_structure": "a calculated one from the Alexandria database"}, "values": {"mean_charges_e": {"Ca": 1.26, "Pd": -0.69, "Zn": 0.01}, "charges_of_unlike_sites_e": {"Zn1": 0.19, "Zn2": -0.08}, "mean_basin_volumes_Å3": {"Ca": 13.6, "Pd": 17.6, "Zn": 15.8}}, "ground_state": {"method": "r²SCAN", "program": "our DFT code", "energy_above_hull_meV_per_atom": 122, "magnetic_order": "none"}, "notes_on_the_results": {"notes": ["The remaining notes are on the crystal's structure and ground state.", "Another structure of this formula, one from Alexandria in space group I4_1/amd, lies 107 meV per atom below the crystal."]}, "run_times": {"this_property": ["Our DFT code, r²SCAN single point with Bader charges (12 atoms, 612 k-points): 45 s on 4 vCPUs (Intel Xeon)."]}}